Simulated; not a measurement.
{"step": "Al(iPr-amd)(CH3)* → Al(CH3)* + iPr-amd*", "abbreviations": {"iPr-amd": "N,N'-diisopropylacetamidinate, C8H17N2"}, "face": "θ-CuAl₂(001)", "about": "Part of a network of reactions for the thermal atomic layer deposition of CuAl2 on itself. The slab was cut from the crystal at rev-vdW-DF2's lattice (a = 6.044, c = 4.870 Å), and is 7.1 Å thick, with its lowest 55% of atoms held and Al outermost. In rev-vdW-DF2 it had the lowest surface energy of 29 endings of 9 low-index faces that aren't polar, each in its smallest cell, at chemical potentials midway between those of the film's equilibria with its two neighbouring solids. In rev-vdW-DF2's tests of this slab with Cl, CO and an adatom, a finer k-mesh than the energies' moved an energy of adsorption by up to 0.07 eV (5.8%), a wider cell (where the site was the same) by 0.02 eV (1.8%), and more held layers by 0.10 eV (8.0%), where the percentages are of those energies' mean size. The film is taken to be this form of the crystal, though it may grow in another, or be amorphous.", "method": "Plane-wave PAW DFT in our DFT code. rev-vdW-DF2 made the structures and vibrations, from starts that learned potentials proposed, and r²SCAN+rVV10, optB88-vdW and RPBE are single points on those structures. optB88-vdW is close kin to rev-vdW-DF2, so their agreement shows little, and RPBE has no dispersion, so it binds large fragments too weakly. A star marks what is adsorbed. Each fragment is alone in its cell on a clean face, where a film that grows is crowded and rough. Energies are electronic, with no zero-point energy unless they say so. The slab is Al80Cu30, with its lowest 60 atoms held, in a cell of 1.83 nm² by 25 Å, with a dipole correction. Its k-mesh is 2×2 shifted for structures and 3×3 for energies, which are extrapolated from a Gaussian smearing of 0.2 eV. Each energy had a search for lower electronic states. rev-vdW-DF2's also tested for a magnet, and the other methods have spin only where it found one. Wavenumbers are with the slab held still, so by the reduced mass the stretch of a bond to one of its atoms is too low, by up to about half where that atom is much the lighter. Reactants and products are each at their lowest found, and apart, from runs that aren't among those timed here. Atoms count as bonded within 1.22 times the sum of their covalent radii plus 0.1 Å, and hollows of different stacking aren't told apart.", "search": "The learned potential PET-MAD began 32 scans, and refined the lowest, which it also tried at 24 other places. Another learned potential climbed from 32 copies of the lowest tops. DFT tried 3 of the lowest paths, and a lower one may exist. Moves between sites and conformers are taken to be faster than the step. One calculator jumped between all these structures, which is the likely cause of any warning on its trajectory's energy.", "known_errors": ["Against 15 barriers of small molecules on Ru, Rh, Ir and NiAl, derived from measurements (three are those of functionals that match molecular beams, one of them RPBE), the mean absolute error was 0.41 eV (46% of the mean size) in rev-vdW-DF2, 0.50 (55%) in r²SCAN+rVV10, 0.35 (39%) in optB88-vdW and 0.16 (18%) in RPBE. On average rev-vdW-DF2 put the 7 from the gas 0.56 eV (77%) too low, the 5 splittings on the surface 0.29 eV (31%) too low and the 3 recombinations 0.28 eV (22%) too high. In rev-vdW-DF2, 29 differences between them of over 0.2 eV (0.87 on average) were 58% off, and 86% had the right sign. So rev-vdW-DF2 missed our pass mark (0.2 eV and 25%, with differences under 50% off and 85% right in sign). RPBE met it. Trends between faces are barely tested. No measured case had a halogen, a precursor or a large ligand, or was on Mo or a silicide.", "In all 26 whole reactions that were checked against tabulated enthalpies (of metal halides, carbonyls and RuO₄), all four methods put the way from the gaseous precursor to the film too far uphill, by a mean 1.6 to 1.9 eV a molecule (47% to 57% of the mean size). Their spread doesn't show this error, and how it's shared among the steps is unknown.", "A random 162 steps were searched again on PET-MAD alone, about three times as hard and from another seed. In rev-vdW-DF2 its top was over 0.1 eV lower (about 14% of a typical barrier) in 24, and that much higher in 11. Only 10 of the lower ones were converged saddles that lead to the products, and those were at most 0.5 eV lower.", "As a test of the program alone, VASP made r²SCAN+rVV10 single points on the same structures for 1099 steps of smaller fragments without spin. Its barriers differed from our DFT code's by a mean 0.004 eV (0.6% of their mean size), and by at most 0.03."], "outcome": "The top is a saddle that was converged on DFT's forces, with a negative curvature along its mode. DFT relaxations from its two sides gave the structures before and after it. Those could stop at 0.05 eV/Å, so either may be a shelf and no true minimum.", "top_above_the_reactants_eV": {"r²SCAN+rVV10": 1.21, "optB88-vdW": 0.92, "RPBE": 0.82}, "reaction_energy_eV": {"rev-vdW-DF2": 0.04, "r²SCAN+rVV10": 0.21, "optB88-vdW": 0.05, "RPBE": -0.69, "range": "0.90 eV, 364% of their mean size (0.17 eV without RPBE)", "signs": "differ, but only by RPBE's"}, "rates": {"about": "By transition-state theory, at kT/h over the highest in free energy of the top and the two sides, with no tunnelling, diffusion or count of equivalent paths. Where two fragments meet, a constant is per site, and is to be multiplied by both coverages. The adsorbate's atoms vibrate harmonically on a rigid slab, with imaginary modes and those under 50 cm⁻¹ raised to that, which understates the entropy of what is loosely bound.", "°C": [200, 300, 400], "forward": {"rev-vdW-DF2_zero_point_change_to_the_top_eV": -0.03, "rev-vdW-DF2_prefactor_over_the_top_at_300_°C_per_s": "4.9e+12", "log10_rate_constant_per_s": {"rev-vdW-DF2": [2.7, 4.4, 5.7], "r²SCAN+rVV10": [0.1, 2.4, 3.9], "optB88-vdW": [3.2, 4.9, 6.1], "RPBE": [4.3, 5.8, 6.8], "range": [4.2, 3.4, 2.9], "range_without_RPBE": [3.1, 2.5, 2.2]}}, "backward": {"rev-vdW-DF2_zero_point_change_to_the_top_eV": -0.05, "rev-vdW-DF2_prefactor_over_the_top_at_300_°C_per_s": "2.3e+10", "log10_rate_constant_per_s": {"rev-vdW-DF2": [1.0, 2.6, 3.7], "r²SCAN+rVV10": [0.3, 2.0, 3.2], "optB88-vdW": [1.7, 3.2, 4.2], "RPBE": [-5.2, -2.5, -0.6], "range": [6.9, 5.7, 4.8], "range_without_RPBE": [1.4, 1.2, 1.0]}}}, "in_rev-vdW-DF2": {"apart": {"Al(iPr-amd)(CH3)*": "Al to 3 Al and 1 Cu; C to 1 Al; N to 1 Al (×2)", "Al(CH3)*": "Al to 4 Al and 1 Cu", "iPr-amd*": "N to 1 Al (×2)"}, "along_the_path": {"before": {"eV_against_the_top_on_the_structures_mesh": -0.54, "parting_Al1–N22_Å": 2.0, "bonded": "Al to 4 Al and 1 Cu; C to 1 Al; N to 2 Al; N to 1 Al"}, "top": {"eV_against_the_top_on_the_structures_mesh": 0.0, "parting_Al1–N22_Å": 3.33, "bonded": "Al to 2 Al and 1 Cu; C to 1 Al; N to 2 Al; N to 1 Al"}, "after": {"eV_against_the_top_on_the_structures_mesh": -0.6, "parting_Al1–N22_Å": 4.61, "bonded": "Al to 3 Al; C to 2 Al; N to 2 Al (×2)"}}, "at_the_top": {"bonds_to_the_slab_Å": {"Al1–Al(s)": [2.55, 2.57], "Al1–Cu(s)": [2.57], "C10–Al(s)": [2.06], "N11–Al(s)": [1.98, 2.11], "N22–Al(s)": [1.91]}, "own_bonds_Å": {"Al1–C2": 1.98, "C6–C10": 1.53, "C10–N11": 1.55, "N11–C12": 1.52, "C12–C14": 1.53, "C12–C18": 1.53, "C10–N22": 1.47, "N22–C23": 1.49, "C23–C25": 1.53, "C23–C29": 1.54}, "bader_charge_e": "not given, as its basins were doubtful", "work_function_eV": {"clean": 4.06, "with_it": 3.68}, "d_band_centre_of_the_bonded_atoms_when_clean_eV": -3.83, "largest_move_of_a_slab_atom_Å": 0.61, "wavenumbers_cm-1": "25 58 70 85 89 92 117 131 154 166 182 189 194 200 208 208 218 239 260 280 292 307 329 360 386 394 410 433 452 576 595 597 627 641 696 703 750 817 835 883 894 904 909 923 946 1007 1062 1066 1087 1094 1111 1121 1141 1151 1155 1289 1290 1324 1335 1343 1345 1357 1363 1364 1393 1396 1415 1418 1420 1428 1435 1442 1446 1449 1455 1459 2858 2907 2915 2917 2923 2934 2949 2971 2972 2980 2980 2990 3002 3008 3009 3012 3021 3030 3035 3055", "structure_Å": "Al1 0.00 0.00 1.55; C2 -0.14 0.20 3.51; H3 0.78 0.58 3.98; H4 -0.46 -0.72 4.02; H5 -0.93 0.96 3.66; C6 3.55 -4.19 2.74; H7 4.59 -3.87 2.70; H8 3.53 -5.25 2.42; H9 3.22 -4.16 3.79; C10 2.69 -3.35 1.79; N11 1.26 -3.95 1.67; C12 0.59 -4.15 3.02; H13 1.14 -3.49 3.71; C14 0.70 -5.59 3.53; H15 0.06 -6.26 2.93; H16 1.72 -5.98 3.49; H17 0.35 -5.64 4.57; C18 -0.87 -3.71 3.05; H19 -1.25 -3.76 4.08; H20 -1.50 -4.38 2.44; H21 -1.00 -2.68 2.69; N22 2.69 -1.90 2.03; C23 3.19 -1.24 3.27; H24 2.92 -0.18 3.11; C25 2.54 -1.64 4.60; H26 2.80 -0.88 5.37; H27 2.91 -2.60 4.97; H28 1.45 -1.67 4.53; C29 4.73 -1.24 3.43; H30 5.23 -1.00 2.48; H31 5.11 -2.20 3.79; H32 5.02 -0.47 4.17; Cu(s) 0.69 -0.62 -0.85; Al(s) 0.71 1.89 0.00; Al(s) -1.90 -0.81 0.03; Al(s) 3.51 -3.72 -0.06; Al(s) 0.46 -2.87 0.21; Al(s) 1.19 -5.61 0.36; Al(s) 2.91 -0.82 0.46"}}, "notes": ["Whatever has over nine atoms other than H is in a wider cell than the rest. Each energy is taken against its own cell's clean slab."], "doubts": ["Some of these results are doubtful; see the notes after them."], "notes_on_the_results": {"doubts": ["On a rigid slab the saddle has no imaginary mode, so its lowest one is left out of the rates."]}, "run_times": ["a search for a fragment's poses with the learned potential PET-MAD (142 atoms): 1,265 s on 16 vCPUs (AMD EPYC).", "a search for a step's saddles with the learned potential PET-MAD (142 atoms): 2,386 s on 16 vCPUs (AMD EPYC).", "rev-vdW-DF2 search for a saddle and its ends in our DFT code, with the learned potential PET-MAD choosing the steps (142 atoms): 3,397 s on 16 vCPUs (AMD EPYC).", "rev-vdW-DF2 relaxation of a slab in our DFT code (110 atoms): 31 s on 16 vCPUs (AMD EPYC).", "rev-vdW-DF2 single point on a slab in our DFT code, with a search for lower electronic states, 3 runs (110 to 142 atoms): 31 to 973 s each on 16 vCPUs (AMD EPYC, Intel Xeon).", "r²SCAN+rVV10 single point on a slab in our DFT code, with a search for lower electronic states, 2 runs (110 to 142 atoms): 165 to 231 s each on 16 vCPUs (AMD EPYC).", "optB88-vdW single point on a slab in our DFT code, with a search for lower electronic states, 2 runs (110 to 142 atoms): 66 to 294 s each on 16 vCPUs (AMD EPYC).", "RPBE single point on a slab in our DFT code, with a search for lower electronic states, 2 runs (110 to 142 atoms): 41 to 77 s each on 16 vCPUs (AMD EPYC).", "searches for saddles and their ends with a learned potential, and not DFT (142 atoms): 12 s on one shared H100.", "rev-vdW-DF2 force constants of an adsorbate by finite differences in our DFT code, 6 runs (142 atoms): 689 to 2,192 s each on 16 vCPUs (AMD EPYC, Intel Xeon)."]}